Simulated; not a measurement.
{"material": "amorphous Ti₃₇Zr₂₇B₂₀Si₁₆", "nominal_atomic_percent": {"B": 20.0, "Si": 16.0, "Ti": 37.0, "Zr": 27.0}, "how_its_cells_were_made": "The learned potential PET-MAD-S 1.6 cooled 6 melts of about 100 atoms (starting temperature 3500 to 3800 K) at 95 to 100 K/ps, with its pressure corrected to DFT's, to 45% of their starting temperature, and then to 300 K in a few ps. VASP, in r²SCAN at one k-point, without spin, then relaxed each glass's atoms and volume at 0 K. So fast a quench leaves more disorder than a real glass has, and the composition may really crystallise or unmix.", "cells": 6, "density": {"method": "The volume that VASP's r²SCAN gave after the learned potential's quench.", "known_error": "Against 31 measured amorphous metals it was 3% high on average, and its root-mean-square error in a change was 9%.", "g_per_cm3": 5.11}, "resistivity": {"method": "Calculated by the Kubo–Greenwood formula, in r²SCAN without spin, by our plane-wave PAW DFT code, at 500 eV on a shifted 3×3×3 mesh. The formula's delta function is broadened to a half-width of 0.1 eV at 1/e of its height. The cells' conductivities are averaged over the axes and then over the cells. The structure is VASP's relaxed one, with no thermal motion, so the temperature enters only by the Fermi function. Spin–orbit coupling, localisation beyond the cell, and a real sample's impurities, voids and surfaces are left out.", "known_error": "It narrowly missed our bar on 93 measured amorphous metals with under 40% of Mn, Fe and Co. It was about 10% low on average, and the root-mean-square error of the logarithm was 26% (32% among films), against 53% for one constant. By a split made afterwards, the 71 that are based on transition metals give 21% against 28%, with 83% of clearly different pairs in the right order, where our bar is 85%. All ten that measure over 300 µΩ cm came out at 0.4 to 0.7 of that. Only one of the 93 held nitrogen, and none was a boride or phosphide of an early transition metal.", "numerical_tests": "In tests on other cells, a 4×4×4 mesh moved seven resistivities by −2 to +7%. In PBEsol, 200 atoms moved three glasses' by about 1%, and raised a better conductor's by 19%. Our own sum on VASP's matrix elements agreed within 3% in three cells, in r²SCAN and PBEsol.", "cautions": ["Some of these results are doubtful; see the notes after them."], "at_300_k_microohm_cm": 215.0, "its_standard_error_over_the_cells": 6.0, "by_cell_microohm_cm": {"1": 201.0, "2": 220.0, "3": 207.0, "4": 239.0, "5": 219.0, "6": 207.0}, "at_other_broadenings_microohm_cm": {"0.05 eV": 218.0, "0.2 eV": 210.0, "0.4 eV": 198.0}, "notes_on_the_results": {"cautions": ["In cells 2, 4 and 5, the program found no broadening at which the conductivity is level at 300 K.", "The ten checked alloys that were calculated at over 200 µΩ cm came out at 0.5 to 1.4 of their measured values, and mostly too low."]}}, "thermal_conductivity": {"method": "The electrons' part is from the same Kubo–Greenwood sums, in r²SCAN without spin, by our plane-wave PAW DFT code. The vibrations' part is by the harmonic theory of Allen and Feldman, in r²SCAN without spin, by our plane-wave PAW DFT code. That relaxed the atoms of cells 1 and 2 again, and found the force constants by perturbation theory, at 500 eV and Γ with the levels smeared by 0.2 eV. They were interpolated to 4×4×4 wavevectors, and the theory's delta function was given a standard deviation of 0.73 meV. The structure is frozen at every temperature. Anharmonicity and the long free paths of sound waves are left out.", "known_error": "It failed our check on 17 totals from laboratories, with a root-mean-square error of the logarithm of 44%, against 42% for a guess from one resistivity for all. Without one paper's three Fe–Sn films, whose values are indirect, those are 27 and 39%. By a split made afterwards, the seven non-magnetic ones, all bulk glasses of Zr or Pd, give 9 and 15%, but are too few to judge by. The electrons' part has the resistivity's error. In five non-magnetic glasses the vibrations' part was 0.4 to 0.8 of what the measured total leaves after the Wiedemann–Franz law. Only room temperature was compared.", "total_at_300_k_w_per_m_k": 4.01, "electrons_part_at_300_k_w_per_m_k": 3.42, "their_lorenz_number_v2_per_k2": 2.45e-08, "vibrations_part_at_300_k_w_per_m_k": 0.59, "total_by_temperature_w_per_m_k": {"100 K": 1.58, "150 K": 2.23, "200 K": 2.84, "250 K": 3.43, "300 K": 4.01, "400 K": 5.18, "500 K": 6.38, "600 K": 7.59}}, "thermopower": {"method": "The same Kubo–Greenwood sums, in r²SCAN without spin, by our plane-wave PAW DFT code.", "known_error": "It isn't converged in the mesh or the broadening, and halving or doubling that flipped its sign in about a third of 270 alloys. In three papers' nine glasses, eight of them based on Ca or Ga, its sign was right, and its root-mean-square error was 4 µV/K, against 6 for guessing zero. It didn't follow their changes with composition.", "at_300_k_microvolt_per_k": 1.8, "its_standard_error_over_the_cells": 0.8, "at_other_broadenings_microvolt_per_k": {"0.05 eV": 1.9, "0.2 eV": 1.7}}, "density_of_states": {"method": "Our sums over the same levels, in r²SCAN without spin, by our plane-wave PAW DFT code, each broadened by exp(−x²/s²) with s = 0.15 eV, and counting both spins.", "known_error": "It wasn't checked against measurements. A measured Sommerfeld coefficient is larger than the bare one, by the electrons' coupling to vibrations and spins.", "at_the_fermi_level_per_ev_and_atom": 0.75, "bare_sommerfeld_coefficient_mj_per_k2_and_mole_of_atoms": 1.8, "by_depth_below_the_fermi_level_per_ev_and_atom": {"0.5 eV": 0.93, "1 eV": 0.9, "1.5 eV": 0.77, "2 eV": 0.69, "2.5 eV": 0.67, "3 eV": 0.55, "3.5 eV": 0.45, "4 eV": 0.38, "4.5 eV": 0.34, "5 eV": 0.09, "5.5 eV": 0.12, "6 eV": 0.07, "6.5 eV": 0.14, "7 eV": 0.17, "7.5 eV": 0.15, "8 eV": 0.18}}, "thermodynamics": {"method": "Our harmonic sums over the modes of cells 1 and 2, in r²SCAN without spin, by our plane-wave PAW DFT code, at constant volume and with no part for electrons or spins.", "known_error": "They weren't checked against measurements. They leave out anharmonicity, expansion, the glass transition and the configurational entropy.", "heat_capacity_j_per_g_k": {"100 K": 0.227, "150 K": 0.318, "200 K": 0.375, "250 K": 0.411, "300 K": 0.435, "400 K": 0.463, "500 K": 0.478, "600 K": 0.487}, "vibrational_entropy_at_300_k_j_per_k_and_mole_of_atoms": 25.4, "zero_point_energy_mev_per_atom": 49.5}, "run_times": ["r²SCAN ground state and Kubo–Greenwood sums in our DFT code, 6 runs (100 atoms): 163 to 203 s each on 16 vCPUs (AMD EPYC).", "r²SCAN relaxation, perturbation theory and Allen–Feldman sums in our DFT code, 2 runs (100 atoms): 526 to 528 s each on 16 vCPUs (AMD EPYC)."]}